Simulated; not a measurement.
{"formula": "SrSi2B2O8", "space_group": "Pnma", "property": "refractive index and optical absorption", "method": {"name": "r²SCAN by independent particles, moved to HSE06's gap, without excitons, local fields, phonons or spin–orbit coupling", "program": "dft", "known_error": "In our tests on 54 crystals with direct gaps over 1.2 eV, it missed the refractive index measured below the gap by 3% on average, while Abbe numbers were about a quarter too high, and absorption near the edge was often only half the measured."}, "notes": ["The onsets share the error of HSE06's gap. In our tests on 19 crystals other than halides to which it gave over 6 eV, HSE06 missed the measured gap, mostly an edge of absorption, by 0.65 eV on average, and was usually too narrow.", "The remaining notes are on the crystal's structure and ground state.", "The gap in r²SCAN is typically 20 to 30% too narrow, by our tests."], "structure": {"cell": {"a": 8.154, "b": 7.93, "c": 8.94}, "sites": [["Sr", "4c", 0.1127, 0.25, 0.0786], ["Si", "8d", 0.0611, 0.059, 0.6914], ["B", "8d", 0.235, 0.0819, 0.4158], ["O", "4c", 0.3048, 0.25, 0.4124], ["O", "4c", 0.4924, 0.25, 0.8268], ["O", "8d", 0.0895, 0.0726, 0.3213], ["O", "8d", 0.1344, 0.0359, 0.8594], ["O", "8d", 0.2007, 0.0176, 0.568]], "relaxed_in": "r²SCAN", "starting_structure": "a measured one from the Crystallography Open Database"}, "values": {"refractive_index_at_long_wavelengths": 1.61, "electronic_permittivity": 2.59, "refractive_index_at_589_nm": 1.62, "birefringence_at_long_wavelengths": 0.002, "birefringence_at_589_nm": 0.002, "abbe_number": 90, "onset_of_direct_absorption_at_1_per_μm_eV": 8.51, "onset_above_band_gap_eV": 1.06, "onset_of_direct_absorption_at_10_per_μm_eV": 8.93, "direct_absorption_at_589_nm_per_μm": 0, "efficiency_of_an_ideal_solar_cell_0.5_μm_thick_by_direct_absorption_percent": 0.0}, "measured": ["Measured: refractive index 1.627 (at 589 nm, middle principal value).", "Measured: refractive index 1.632 (at 589 nm, greatest principal value).", "Measured: refractive index 1.597 (at 589 nm, least principal value)."], "ground_state": {"method": "r²SCAN", "program": "dft", "energy_above_hull_meV_per_atom": 0, "magnetic_order": "none"}, "notes_on_the_results": {"notes": ["Every transition is moved up by 1.19 eV, which makes the least direct gap 7.46 eV, as in HSE06. That is also its band gap, to within 0.02 eV.", "The transition across r²SCAN's least direct gap, at Γ, is forbidden or nearly so: its Kane energy 2|p|²/m is under 0.01 eV. The first transition at that point whose mean Kane energy is 1 eV or more lies 1.07 eV higher.", "Direct absorption that is under 1 per μm, but can still matter in a thick piece, begins at the least direct gap of 7.46 eV.", "Some polarisation reaches 1 per μm at 8.21 eV, and at 8.72 eV all of them do, a spread of 0.51 eV. By axis, it is first reached at 8.68 eV along a, 8.72 eV along b and 8.21 eV along c.", "Up to 14 eV, the mean ε₂, smoothed, has a peak of 2.8 at 12.4 eV."]}, "run_times": {"this_property": ["HSE06 single point with band energies (52 atoms, 3×3×3 k-mesh, bands at 1 k-point): 47 s on 32 vCPUs (AMD EPYC).", "r²SCAN single point with independent-particle optics, 2 runs (52 atoms, 36 k-points): 23 s (1 k-point for the optics, 116 empty bands) and 5.3 min (163 empty bands) on 16 vCPUs (AMD EPYC).", "Together these used 1.9 vCPU-hours."]}}